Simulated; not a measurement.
{"formula": "Ni7Ge", "space_group": "Fm-3m", "property": "Bader charges", "method": {"name": "r²SCAN, with Bader's analysis of the density", "program": "our DFT code", "known_error": "In our tests on over 100 crystals, our DFT code's and VASP's mean charges of an element differed by 0.01 e in the median, and by about 0.3 e at most, in perchlorates, where our DFT code's match a calculation with all the electrons."}, "notes": ["Sites are numbered by element in the order of the structure's list, and are given only where an element's atoms differ by 0.05 e or more.", "A Bader charge is not an oxidation state: in a salt it's usually smaller, and in an alloy it also counts how the atoms share the space.", "Our own script averages the atoms' charges, and gives any maximum of the density on a bond between two like atoms of a non-metal or metalloid to those atoms.", "Electrons between the atoms, as in an electride, count as an atom's unless the density has a maximum there.", "The remaining notes are on the crystal's structure and ground state.", "r²SCAN can give a metal moments that are too large, or that the real one lacks, and can choose the wrong order."], "structure": {"cell": {"a": 7.02}, "sites": [["Ni", "4a", 0, 0, 0], ["Ni", "24d", 0, 0.25, 0.25], ["Ge", "4b", 0.5, 0.5, 0.5]], "relaxed_in": "r²SCAN", "starting_structure": "a calculated one from the Alexandria database"}, "values": {"mean_charges_e": {"Ni": -0.03, "Ge": 0.2}, "charges_of_unlike_sites_e": {"Ni1": 0.02, "Ni2": -0.04}, "mean_basin_volumes_Å3": {"Ni": 10.6, "Ge": 12.2}}, "ground_state": {"method": "r²SCAN", "program": "our DFT code", "energy_above_hull_meV_per_atom": 21, "magnetic_order": "ferromagnetic"}, "run_times": {"this_property": ["Our DFT code, r²SCAN single point with Bader charges (8 atoms, 1,024 k-points, spin-polarised): 40 s on 4 vCPUs (AMD EPYC)."]}}